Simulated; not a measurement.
{"formula": "NaCa2CeO4", "space_group": "I4/mmm", "property": "magnetic ground state among collinear orders", "method": {"name": "r²SCAN+U (U = 1 eV on Ce)", "program": "dft", "known_error": "On oxides and halides of Ce and uranium we have tested it on only two measured magnets, which are too few to give its error."}, "notes": ["The moments are spins alone, and a site's is that within a sphere whose radius is about 0.4 of its atom's shortest bond.", "The electrons with a U may settle in several states, and this is the lowest that a search found in this cell. The moment on Ce is the spin alone, without the orbital moment, which opposes the spin and is usually larger.", "In our tests on UO₂, CeO₂ and CeF₃, the gap in r²SCAN+U was about 1 to 3 eV too narrow (against the measured gaps in Chen and Kaltsoyannis, J. Phys. Chem. C 126, 11426, 2022; Lukens et al., Chemical Science, 2023; and Itoh et al., Journal of Luminescence, 2009)."], "caution": "Some of these results are doubtful; see the notes after them.", "values": {"magnetic_order": "antiferromagnetic", "kind_of_order_is_decided_in_this_method": false, "net_moment_μB_per_formula_unit": 0.0, "site_moments_μB": {"Ce": [0.92, -0.92]}, "list_of_orders": [{"order": "the ground state's order (spins opposed in all of the Ce–Ce pairs at 4.82 Å and half at 6.02 Å)", "energy_meV_per_magnetic_atom": -0.4}, {"order": "spins opposed in none of the Ce–Ce pairs at 4.82 Å and all at 6.02 Å", "energy_meV_per_magnetic_atom": -0.2}, {"order": "spins opposed in half of the Ce–Ce pairs at 4.82 Å and half at 6.02 Å", "energy_meV_per_magnetic_atom": -0.1}, {"order": "parallel spins", "energy_meV_per_magnetic_atom": 0}]}, "structure": {"cell": {"a": 4.823, "c": 9.928}, "sites": [["Na", "2a", 0, 0, 0], ["Ca", "4d", 0, 0.5, 0.25], ["Ce", "2b", 0, 0, 0.5], ["O", "4c", 0, 0.5, 0], ["O", "4e", 0, 0, 0.2614]], "relaxed_in": "r²SCAN+U (U = 1 eV on Ce)", "starting_structure": "a calculated one from the Alexandria database"}, "ground_state": {"method": "r²SCAN+U", "program": "dft", "energy_above_hull_meV_per_atom": 24}, "notes_on_the_results": {"notes": ["By their coarse meshes of k-points, the list's energies can be several meV off.", "The lowest orders that were compared lie within 1 meV per magnetic atom of each other, so in this method the crystal would order only below about 10 K, if at all, unless other pairs of spins couple more strongly.", "The magnetic order is undecided, since the lowest states are too close to rank with confidence. One of them has a net moment of 1.0 μB per formula unit, and the values are for another. Spins are opposed in all of the Ce–Ce pairs at 4.82 Å and in half at 6.02 Å. The spins form alternating (110) layers, 3.4 Å apart. The pairs that O bridges at over 140° are Ce–O–Ce at 4.82 Å (180°), all opposed.", "This is the lowest state found from five collinear starts. The list's distances and energies, per Ce, are from rougher runs with fewer k-points, on the structure relaxed from parallel spins. With the full k-points, and relaxed only where that promised a gain, this state lies 0.4 meV per Ce below parallel spins. Relaxing this order promised next to no gain, so its structure is the one to which the parallel start relaxed. The gap depends on the order: in r²SCAN+U and on the same k-points, another state, with a net moment of 1.0 μB per formula unit, has a gap that is 0.10 eV narrower. The list leaves out the state without moments, which lies at +834."]}}